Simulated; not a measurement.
{"formula": "KHoBeF6", "space_group": "P2_1/m", "property": "core-level shift in X-ray photoemission", "of": {"line": "Ho 3d", "reference": "holmium, in space group 194"}, "method": {"name": "r²SCAN without spin–orbit coupling, with a core electron taken out of one atom in a supercell of 72 atoms, and the valence electrons relaxed (ΔSCF). Our own script subtracts the reference crystal's result", "program": "VASP 6.6.1, with our DFT code and pydefect 0.10.1 for a charged supercell's images", "known_error": "We have set no line of Ho against a measurement, and it may miss by more than other elements' did. Our only tests on halides were five lines of Cl, Br and I, whose shifts lay from 0.3 eV below rough measured ones to 1.7 above them, and in oxides with a gap most shifts were about 1 eV too high."}, "notes": ["The hole leaves the supercell charged. The screening part includes a correction of +0.98 eV for its periodic images, with the electrons' permittivity of 2.1 to 2.2 that our DFT code gives in r²SCAN.", "Counted from the valence band's top, as the known error's measurements of such crystals are too, a shift tells as much of that top as of the atom's charge. Counted from the Fermi level, as most spectra are, the line would lie higher by up to that top's real distance from the conduction band. The top is r²SCAN's, whose error differs between kinds of state, so a small shift between two crystals with unlike tops may be the functional's.", "The 4f electrons of Ho are held in the core, so the line is counted from a valence band's top that leaves out their levels, though those may be the real crystal's highest filled ones.", "The 4f shell of Ho is frozen as in the trivalent ion, so it neither screens a hole nor couples to it. A real line is a multiplet, and lies several eV away if the ion has another valence.", "A positive shift is a higher binding energy than the reference's. The initial-state part is from the level's depth in the ground state, and the screening part is positive where the hole is screened less well than in the reference. Satellites, vibrations and surfaces are left out.", "The level's depth is from the crystal's own cell, and the screening part from two runs of the supercell with the same settings, with the hole and without. There the hole's atom is a species of its own, and the others may have softer PAW files.", "The reference was calculated at its structure as relaxed in r²SCAN.", "The remaining notes are on the crystal's structure and ground state.", "Ho is calculated as trivalent, with its 4f electrons held in the core, so their moment and levels are left out. Its PAW file is pslibrary's, regenerated with an added f projector that was set by agreement with VASP.", "The gap in r²SCAN is usually too narrow, but the 4f levels that are left out, above all Pr's and Tb's, can really lie inside a wide gap, and make the real one narrower still."], "structure": {"cell": {"a": 6.29, "b": 5.781, "c": 6.936, "beta": 112.89}, "sites": [["K", "2e", 0.0701, 0.25, 0.2078], ["Ho", "2e", 0.3867, 0.25, 0.8212], ["Be", "2e", 0.7668, 0.25, 0.5357], ["F", "2e", 0.5509, 0.25, 0.5856], ["F", "2e", 0.9878, 0.25, 0.7413], ["F", "4f", 0.2291, 0.5351, 0.5964], ["F", "4f", 0.3202, 0.5019, 0.0377]], "relaxed_in": "r²SCAN", "starting_structure": "a calculated one from the Materials Project"}, "values": {"binding_energy_shift_eV": -0.73, "initial_state_part_eV": -4.83, "screening_part_eV": 4.1, "counted_from": "the valence band's top", "reference_counted_from": "the Fermi level"}, "ground_state": {"method": "r²SCAN", "program": "our DFT code", "energy_above_hull_meV_per_atom": 0, "magnetic_order_without_4f_moments": "none"}, "notes_on_the_results": {"notes": ["Only the shift is given, since we have no measured line of the reference to set a scale."]}, "run_times": {"this_property": ["Our DFT code, r²SCAN DFPT permittivity and Born charges with their ground state (18 atoms, 40 k-points): 77 s on 16 vCPUs (AMD EPYC).", "pydefect, image-charge correction: 2 s on 4 vCPUs (AMD EPYC).", "Its runs, timed or not, include those on its reference."]}}